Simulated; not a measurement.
{"series": "Splitting the dimer of Zn(NMe2)Z, in the gas", "what_changes": "the ligand Z", "about": "These values are gathered from the members' own records, and the series may have further members that aren't given here. A pair of members is compared in the methods that have both. The methods disagree on it if two put it in opposite orders, each by more than any stated margin, and it's otherwise too close to tell if one is within that margin. Signs are counted likewise. A percentage is null where the mean size is within the margin. Agreement between methods doesn't show that they're right.", "quantities": [{"quantity": "the reaction's enthalpy at 298 K, in kJ/mol", "methods_and_checks": ["Single points, in Gaussian bases, on PBE0-D3(BJ) structures, with shared vibrational and spin–orbit terms. CCSD(T) is in a triple-zeta basis, with MP2's correction to quadruple zeta. A member may never have been made. The check that follows covers only the members that are marked as within it. On 20 measured enthalpies of splitting dimers (halides of Li, Na, K, Al, Ga, In, Sn and Fe, and Al2Me6), ωB97M-V is off by a mean of 5 kJ/mol (3.1%), and passes the marks that were set beforehand."], "members": [{"member": "ZnH(NMe2) (Z = H)", "note": "The dimer is bridged by 2 NMe2.", "ωB97M-V": 135.1, "PBE0-D3(BJ)": 133.8, "r²SCAN-D4": 136.1, "ωB97M(2)": 141.7, "CCSD(T)": 159.2}, {"member": "ZnMe(NMe2) (Z = Me)", "note": "The dimer is bridged by 2 NMe2.", "ωB97M-V": 123.9, "PBE0-D3(BJ)": 122.2, "r²SCAN-D4": 122.6, "ωB97M(2)": 129.2, "CCSD(T)": 143.5}, {"member": "ZnCl(NMe2) (Z = Cl)", "note": "The dimer is bridged by 2 NMe2.", "ωB97M-V": 171.1, "PBE0-D3(BJ)": 171.6, "r²SCAN-D4": 173.2, "ωB97M(2)": 179.2, "CCSD(T)": 194.2}, {"member": "Zn(NMe2)2 (Z = NMe2, dimethylamido)", "note": "The dimer is bridged by 2 NMe2.", "ωB97M-V": 153.2, "PBE0-D3(BJ)": 152.0, "r²SCAN-D4": 152.1, "ωB97M(2)": 158.4, "CCSD(T)": 171.1}], "agreement": {"margin": 4.0, "all methods": {"on_each_member's_sign": {"agree": 4, "disagree": 0}, "on_each_pair's_order": {"agree": 6, "disagree": 0}}, "PBE0-D3(BJ) against ωB97M-V": {"on_each_member's_sign": {"agree": 4, "disagree": 0}, "on_each_pair's_order": {"agree": 6, "disagree": 0}, "mean_difference": -0.925, "mean_absolute_difference_as_percent_of_the_mean_size": 0.8, "mean_absolute_difference_in_changes_between_members_as_percent_of_their_mean_size": 4.2}, "r²SCAN-D4 against ωB97M-V": {"on_each_member's_sign": {"agree": 4, "disagree": 0}, "on_each_pair's_order": {"agree": 6, "disagree": 0}, "mean_difference": 0.175, "mean_absolute_difference_as_percent_of_the_mean_size": 0.9, "mean_absolute_difference_in_changes_between_members_as_percent_of_their_mean_size": 7.7}, "ωB97M(2) against ωB97M-V": {"on_each_member's_sign": {"agree": 4, "disagree": 0}, "on_each_pair's_order": {"agree": 6, "disagree": 0}, "mean_difference": 6.3, "mean_absolute_difference_as_percent_of_the_mean_size": 4.3, "mean_absolute_difference_in_changes_between_members_as_percent_of_their_mean_size": 6.3}, "CCSD(T) against ωB97M-V": {"on_each_member's_sign": {"agree": 4, "disagree": 0}, "on_each_pair's_order": {"agree": 6, "disagree": 0}, "mean_difference": 21.2, "mean_absolute_difference_as_percent_of_the_mean_size": 14.5, "mean_absolute_difference_in_changes_between_members_as_percent_of_their_mean_size": 13.8}}}]}